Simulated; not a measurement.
{"formula": "MgSn3", "space_group": "P6_3/mmc", "property": "electric field gradients and quadrupole couplings", "method": {"name": "r²SCAN", "program": "dft", "known_error": "In our tests on 74 crystals, 83 quadrupole couplings of various elements lay typically 10% from the measured ones, and within 25% four times in five, though small ones can be far off."}, "notes": ["The gradients are for atoms at rest. Vzz is the tensor's principal value of largest size. A coupling is the size of eQVzz/h, for the isotope's tabulated quadrupole moment Q (Stone, IAEA, INDC(NDS)-0833, 2021).", "Spin–orbit coupling is left out, which can move the gradients at and beside Sn. In our tests it moved some heavy elements' by next to nothing, and Bi's in Bi₂Se₃ by over half.", "The remaining notes are on the crystal's structure and ground state.", "r²SCAN puts grey tin, the reference for Sn, about 0.1 eV per atom too far below white tin, the metal (against the real difference in Mehl et al., arXiv:2010.07168). So a metal's formation energy can be about 0.1 eV too high for each Sn atom, as our fit to measured intermetallics also finds, with a wide scatter. That changes its energy above the hull only where elemental Sn is a competing phase."], "caution": "Some of these results are doubtful; see the notes after them.", "structure": {"cell": {"a": 6.523, "c": 5.536}, "sites": [["Mg", "2c", "1/3", "2/3", 0.25], ["Sn", "6h", 0.832, 0.664, 0.25]], "relaxed_in": "r²SCAN", "starting_structure": "a calculated one from the Materials Project"}, "values": {"sites": {"Mg": {"Vzz_1e21_V_per_m2": 0.16, "asymmetry": 0.0, "Vzz_axis": "along c", "isotope": "25Mg", "quadrupole_coupling_size_MHz": 0.783, "highest_NQR_line_MHz": 0.235}, "Sn": {"Vzz_1e21_V_per_m2": -3.57, "asymmetry": 0.29}}}, "ground_state": {"method": "r²SCAN", "program": "dft", "energy_above_hull_meV_per_atom": 199, "magnetic_order": "none"}, "notes_on_the_results": {"notes": ["At Mg, a coarser mesh of k-points changes the gradient by 12%.", "At Sn, a coarser mesh of k-points may change the gradient by up to a quarter, or by 0.04 × 10²¹ V/m² where it is small.", "The remaining notes are on the crystal's structure and ground state.", "Another structure of this formula, one from the Materials Project in space group Pm-3m, lies 12 meV per atom below the crystal."]}, "run_times": {"this_property": ["r²SCAN single point with electric field gradients (8 atoms, 2,535 k-points): 7 s on 16 vCPUs (AMD EPYC).", "r²SCAN single point with electric field gradients (8 atoms, 1,200 k-points): 31 s on 4 vCPUs (Intel Xeon).", "Together these used 3.9 vCPU-minutes."]}}